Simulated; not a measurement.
{"formula": "BaFeO3", "space_group": "P6_3/mmc", "property": "orbital make-up of the electronic states", "method": {"name": "r²SCAN+U (U = 2.5 eV on Fe), with Löwdin's projections of the states", "program": "our DFT code", "known_error": "In our tests on eleven compounds of Cr to Ni, VASP's U, which acts on other orbitals than our DFT code's, gave the d states 1 to 9 points more of the valence edge, in one made the lowest empty state another band's, and moved the d states' centre up by up to 0.4 eV and the anion's p down by up to 0.6 in the five where those were compared, while another choice of orbitals often changes a share by 10 to 60% of itself."}, "notes": ["Our DFT code projects the states on free atoms' orbitals, made orthogonal by Löwdin's method, and our own script averages over energy, so counts and shares are approximate.", "A shell's centre is the mean energy of the middle 80% of its filled states, over all its element's atoms, and its marks are the means around their 10% and 90% points. Its count includes its share of the bonds, so a formally empty shell has one too.", "What a shell has below the lowest energy that is counted, as in the 2s bands of N, O and F, is left out, so its count can be short.", "Energies are from the Fermi level, and states are counted down to −12 eV, or −17 for Ba 5p. A shell may have gaps between its marks, so its centre is a mean and needn't be a level. Weight in a distant band can pull a mark far out, and the centre too.", "The U lowers the filled states of the shell that it acts on and raises the empty ones, so these figures depend on its size.", "Densities of states are of both spins, and are converged to about 5%, except beside narrow peaks and in dips. Those at the Fermi level are averaged over about 0.1 eV, so beside a steep edge they take in its tail.", "The rest of the states lies in shells that aren't named, such as most elements' outer s, or in no orbital, as between the atoms. Most metals' empty p shells aren't projected on, so their neighbours' counts and shares take in part of that weight.", "The empty d shell of Ba is projected on for the shares, and not for the counts.", "The d shell of Ba is wide enough to take in part of the neighbours' states, so its weight at the Fermi level can be too high.", "These states are calculated without spin–orbit coupling, which would split Ba 5p.", "The remaining notes are on the crystal's structure and ground state.", "r²SCAN+U can choose the wrong magnetic order, or give one to a crystal that really has none."], "caution": "The crystal's structure or ground state is in some doubt; see the notes after the results.", "structure": {"cell": {"a": 5.665, "c": 13.858}, "sites": [["Ba", "2b", 0, 0, 0.25], ["Ba", "4f", "1/3", "2/3", 0.0903], ["Fe", "2a", 0, 0, 0], ["Fe", "4f", "1/3", "2/3", 0.6554], ["O", "6h", 0.5188, 0.0376, 0.25], ["O", "12k", 0.1685, 0.337, 0.5815]], "relaxed_in": "r²SCAN+U (U = 2.5 eV on Fe)", "starting_structure": "a calculated one from the Materials Project"}, "values": {"filled_shells": {"Ba 5p": {"electrons_per_atom": 5.9, "centre_eV": -10.89, "lower_mark_eV": -11.2, "upper_mark_eV": -9.3}, "Fe 3d": {"electrons_per_atom": 5.7, "centre_eV": -6.23, "lower_mark_eV": -7.5, "upper_mark_eV": -2.6}, "O 2p": {"electrons_per_atom": 5.1, "centre_eV": -2.79, "lower_mark_eV": -5.8, "upper_mark_eV": -1.2}}, "states_at_the_fermi_level_per_eV_per_atom": 0.21, "mean_states_per_eV_per_atom_in_ranges_from_the_fermi_level": {"−1.5 to 0 eV": 0.46, "−0.3 to 0 eV": 0.12, "0 to 0.3 eV": 0.29, "0 to 1.5 eV": 0.21}, "shares_at_the_fermi_level_percent": {"O 2p": 69, "Fe 3d": 25, "Ba 5d": 2, "the rest": 4}, "states_at_the_fermi_level_per_eV_per_atom_of_its_element": {"Ba 5d": 0.022, "Fe 3d": 0.26, "O 2p": 0.24}}, "ground_state": {"method": "r²SCAN+U", "program": "our DFT code", "energy_above_hull_meV_per_atom": 21, "magnetic_order": "antiferromagnetic", "kind_of_order_is_decided_in_this_method": false}, "notes_on_the_results": {"notes": ["Within 1.5 eV of the Fermi level the density of states, per eV and atom and averaged over about 0.1 eV, is highest (1.12) at the lower end of that range. Unaveraged, it is under 0.002, as in a gap or a very light band, from about −0.70 to −0.45 eV.", "The remaining notes are on the crystal's structure and ground state.", "The crystal lies 21 meV per atom above another structure of this formula, in space group R3m.", "The magnetic order is undecided, since the lowest states are too close to rank with confidence.", "The Fe ions lie on a symmetry axis and, by a rough count from the net moment, may have their d level partly filled, and no run started from a Jahn–Teller distortion that alternates from ion to ion. So r²SCAN+U could have missed a gap that needs such a distortion, or an order of the orbitals or charges.", "The electrons with a U may settle in several states, and this is the lowest that a search found in this cell.", "The crystal comes out as a metal with its U, which suits insulators: a U favours moments, and an order of charges or orbitals that would open a gap can be missed."]}, "run_times": {"this_property": ["Our DFT code, r²SCAN+U single point with density of states, 2 runs (30 atoms, 147 k-points, 980-point k-mesh for the density of states, spin-polarised): 1.8 to 2.2 min each on 16 vCPUs (AMD EPYC).", "Of these, the runs added for the analysis of the shells (methods run: r²SCAN+U) used 28 vCPU-minutes.", "Of these, the runs added for the analysis of the Fermi level (methods run: r²SCAN+U) used 36 vCPU-minutes.", "A calculation may also rest on runs that weren't added for it."]}}